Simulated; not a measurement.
{"formula": "RbI", "space_group": "Fm-3m", "property": "the electronic and static permittivities, Born charges and optical vibrations at Γ", "method": {"name": "the dielectric response, starting from the crystal as relaxed in r²SCAN+rVV10", "program": "our DFT code", "run_in": "r²SCAN+rVV10", "as_run": ["Our DFT code calculated the response to a field by perturbation theory in r²SCAN, and the vibrations at Γ from displacements in r²SCAN+rVV10, for the relaxed crystal."], "by_quantity": ["birefringence: r²SCAN, of the electrons alone, at long wavelengths; in size", "electronic permittivity: r²SCAN", "refractive index: r²SCAN, of the electrons alone, at long wavelengths"], "in_general": "Perturbation theory gives the electronic permittivity and, except in most magnets, the Born charges. Where it can't take the ground state's functional, another stands in. Harmonic vibrations give the ions' part. Against measurements, r²SCAN's electronic permittivity was typically 5% off (HSE06's 2%), at worst 31% high or 66% low, and the top frequency 3%. Across 120 crystals, r²SCAN's static permittivity was typically 4% off below 20, and 21% above. Our DFT code gives the electrons' response and force constants. A repeat uses VASP. Our own scripts take slopes where runs give only forces or Berry phases, impose symmetry and sum rules, find the modes, and apply Gonze and Lee's formulas."}, "notes": ["Our DFT code calculated the response to a field by perturbation theory in r²SCAN, and the vibrations at Γ from displacements in r²SCAN+rVV10, for the relaxed crystal."], "values": {"electronic_permittivity": "2.7 (in r²SCAN)", "static_permittivity": 4.6, "refractive_index": "1.643 (in r²SCAN)", "birefringence": "0 (in r²SCAN)", "lowest_optical_vibration_at_Γ_in_cm⁻¹": 82, "highest_vibration_at_Γ_without_the_longitudinal_shift_in_cm⁻¹": 82, "highest_vibration_at_Γ_with_the_longitudinal_shift_in_cm⁻¹": 107}, "structure": {"cell": {"a": 7.303}, "sites": [["Rb", "4a", 0, 0, 0], ["I", "4b", 0.5, 0.5, 0.5]], "relaxed_in": "r²SCAN+rVV10", "starting_structure": "a measured one from the Crystallography Open Database"}, "notes_on_the_results": {"notes": ["Electronic permittivity ε∞, with the ions held: 2.70. Well below the gap and above the vibrations, the mean gives a refractive index of 1.643.", "Born charges in e, as means over directions: Rb +1.13, I −1.13.", "Static permittivity, with the ions free and the cell held: 4.57. The ions' part comes from the vibration at 82 cm⁻¹, whose kinetic energy is 60% Rb and 40% I.", "Optical vibrations at Γ, without the longitudinal shift, in cm⁻¹: 82* (×3). Those marked * are infrared-active. With the field that a long polar wave brings, the highest frequency in any direction is 107 cm⁻¹."]}, "run_times": {"this_calculation": ["Our DFT code, r²SCAN+rVV10 finite-difference Γ-point phonons with their ground state (2 atoms, 5×5×5 k-mesh): 70 s on 4 vCPUs (Intel Xeon).", "Our DFT code, r²SCAN DFPT permittivity and Born charges with their ground state (2 atoms, 5×5×5 k-mesh, 6×6×6 k-mesh for the field's response in a reduced basis): 86 s on 4 vCPUs (Intel Xeon).", "Together these used 10 vCPU-minutes."]}}